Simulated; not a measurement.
{"formula": "La2Rh2Si", "space_group": "C2/c", "property": "orbital make-up of the electronic states", "method": {"name": "r²SCAN, with Löwdin's projections of the states", "program": "our DFT code", "known_error": "In our tests on 61 crystals, our DFT code and VASP agreed within 0.05 eV on a centre and 1 point on a share nine times in ten, but another choice of orbitals often changes a share by 10 to 60% of itself, and typically moves a centre by 0.1 eV, or by 0.3 for an early metal's d and 0.7 for a metal's p."}, "notes": ["Our DFT code projects the states on free atoms' orbitals, made orthogonal by Löwdin's method, and our own script averages over energy, so counts and shares are approximate.", "A shell's centre is the mean energy of the middle 80% of its filled states, over all its element's atoms, and its marks are the means around their 10% and 90% points. Its count includes its share of the bonds, so a formally empty shell has one too.", "Energies are from the Fermi level, and states are counted down to −12 eV, or −17 for La 5d and Si 3p. A shell may have gaps between its marks, so its centre is a mean and needn't be a level. Weight in a distant band can pull a mark far out, and the centre too.", "Densities of states are of both spins, and are converged to about 5%, except beside narrow peaks and in dips. Those at the Fermi level are averaged over about 0.1 eV, so beside a steep edge they take in its tail.", "The rest of the states lies in shells that aren't named, such as most elements' outer s, or in no orbital, as between the atoms. Most metals' empty p shells aren't projected on, so their neighbours' counts and shares take in part of that weight.", "The d shell of La is wide enough to take in part of the neighbours' states, so its weight in the filled states and at the Fermi level can be too high.", "The f shell of La is empty in the free atom, so its count is mixed in from other states, and its weight in the filled states and at the Fermi level depends much on the projection."], "values": {"filled_shells": {"La 5d": {"electrons_per_atom": 2.1, "centre_eV": -2.45, "lower_mark_eV": -5.5, "upper_mark_eV": -0.4}, "La 4f": {"electrons_per_atom": 0.2, "centre_eV": -1.99, "lower_mark_eV": -3.7, "upper_mark_eV": -0.3}, "Rh 4d": {"electrons_per_atom": 8.3, "centre_eV": -2.68, "lower_mark_eV": -4.2, "upper_mark_eV": -1.4}, "Si 3p": {"electrons_per_atom": 2.7, "centre_eV": -3.16, "lower_mark_eV": -4.7, "upper_mark_eV": -0.6}}, "states_at_the_fermi_level_per_eV_per_atom": 0.65, "mean_states_per_eV_per_atom_in_ranges_from_the_fermi_level": {"−1.5 to 0 eV": 0.62, "−0.3 to 0 eV": 0.61, "0 to 0.3 eV": 0.57, "0 to 1.5 eV": 0.88}, "shares_at_the_fermi_level_percent": {"La 5d": 45, "Rh 4d": 22, "Si 3p": 15, "La 4f": 5, "the rest": 14}, "states_at_the_fermi_level_per_eV_per_atom_of_its_element": {"La 5d": 0.73, "La 4f": 0.081, "Rh 4d": 0.36, "Si 3p": 0.47}}, "structure": {"cell": {"a": 9.966, "b": 5.774, "c": 7.772, "beta": 105.74}, "sites": [["La", "8f", 0.1508, 0.1418, 0.1508], ["Rh", "8f", 0.1226, 0.365, 0.5106], ["Si", "4e", 0, 0.6142, 0.25]], "relaxed_in": "r²SCAN", "starting_structure": "a calculated one from the Alexandria database"}, "ground_state": {"method": "r²SCAN", "program": "our DFT code", "energy_above_hull_meV_per_atom": 52, "magnetic_order": "none"}, "notes_on_the_results": {"notes": ["Within 1.5 eV of the Fermi level the density of states, per eV and atom and averaged over about 0.1 eV, is highest (1.25) at +0.95 eV. Within 1.5 eV of the Fermi level it is lowest (0.32) at −0.35 eV."]}, "run_times": {"this_property": ["Our DFT code, r²SCAN single point with density of states (10 atoms, 245 k-points, 1,521-point k-mesh for the density of states): 45 s on 16 vCPUs (AMD EPYC)."]}}